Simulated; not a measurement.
{"material": "amorphous Al₃₂Y₃₀Hf₂₉Sc₉ oxide", "family": "amorphous high-κ oxides", "design": {"base": "Al", "second": "Y", "second_percent": 30, "third": "Sc", "third_percent": 9, "fourth": "Hf", "fourth_percent": 29, "nitrogen": 0}, "nominal_atomic_percent": {"Al": 12.1, "Hf": 10.96, "O": 62.19, "Sc": 3.4, "Y": 11.34}, "method": "One cell of this glass, which learned potentials quenched from the melt and DFT then relaxed. One cell's values scatter about the glass's. Springs kept the hot anions from pairing. So fast a quench leaves more disorder than a real glass has, and the composition may really crystallise or unmix. VASP then calculated the cells in r²SCAN+rVV10 at one k-point, without spin. A cell counts as relaxed if no force is over 0.15 eV/Å. A learned potential proposes how the ions follow a strain or a field, and directions in which it slides are pinned. That can leave one cell's modulus a fifth too high. The moduli are Voigt's averages, an upper bound. Neighbours are counted within 1.32 times the cation's usual distance to its three nearest anions, and their means are over the cations. The mean bond length averages each kind of bond's median. The formation energy is from the elements' crystals and molecules, whose runs had their own cutoff and k-meshes, with no correction. The electrons' responses are plain r²SCAN's. The spectrum is of independent electrons on a finer mesh, with the empty bands raised by HSE06's shift. Tauc's line is fitted where α is 30,000 to 200,000 per cm, and no gap is given where it ends well below the cells' lowest transitions. The index is at 633 nm, from ε∞ in a finite field, with that spectrum's dispersion.", "check_against_measurements": {"summary": "Against measurements on dense films and bulk glasses of oxides and oxynitrides, this method's mean error, and its root-mean-square error in a change, were: density 1% low and 5% (45 cases); Young's modulus 18% low and 21% (29 cases); index 1% high and 3% (34 cases); dielectric constant κ 3% low and 37% (76 cases); Tauc gap 13% low and 23% (31 cases, and 1 with no value). Over amorphous materials of all sorts, they were 1% high and 2% for 50 bond lengths, and 1% high and 13% for 53 coordination numbers. No formation energy or thermal conductivity was compared.", "properties": {"density": {"bar": "met", "least_change_taken_as_resolved": "12%"}, "Young's modulus": {"bar": "missed, with an error in a change of 21% (23% among films), against a bar of 11% and 64% for predicting no change", "least_change_taken_as_resolved": "26%"}, "refractive index": {"bar": "missed, with an error in a change of 4.1% among films, against a bar of 3.5% and 19% for predicting no change", "least_change_taken_as_resolved": "7%"}, "dielectric constant κ": {"bar": "missed, with an error in a change of 37% (45% among films), against a bar of 15% and 90% for predicting no change", "least_change_taken_as_resolved": "57%"}, "Tauc gap": {"bar": "missed, with an error in a change of 23%, against a bar of 9% and 39% for predicting no change", "least_change_taken_as_resolved": "26%"}, "mean bond length": {"bar": "missed, with an error in a change of 2.7% among films, against a bar of 2% and 22% for predicting no change", "least_change_taken_as_resolved": "4%"}, "mean coordination number": {"bar": "missed, with an error in a change of 13% (15% among films), against a bar of 10% and 69% for predicting no change", "least_change_taken_as_resolved": "17%"}}}, "atoms_in_the_cell": {"Al": 12, "Hf": 11, "O": 61, "Sc": 3, "Y": 11}, "density_g_per_cm3": 5.942, "youngs_modulus_gpa": 134.298, "mean_coordination": 5.757, "mean_bond_length_angstrom": 2.102, "formation_energy_ev_per_atom": -3.63, "bulk_modulus_gpa": 122.69, "shear_modulus_gpa": 50.964, "failures": [], "structure_from_the_learned_potential": {"cubic_cell_side_angstrom": 10.682, "positions_angstrom": {"Al": [[0.571, 4.034, 3.165], [0.515, 6.198, 1.012], [5.06, 8.23, 4.453], [0.579, 1.747, 5.132], [10.154, 8.638, 8.357], [2.986, 6.976, 0.263], [7.163, 9.75, 1.98], [3.477, 1.658, 3.967], [7.456, 6.645, 5.434], [9.503, 8.842, 0.162], [9.095, 4.188, 0.788], [8.353, 1.169, 10.419]], "Hf": [[6.32, 6.527, 0.945], [5.922, 3.502, 7.377], [1.756, 6.387, 8.096], [3.51, 4.449, 1.976], [2.198, 1.611, 0.943], [2.108, 6.713, 4.283], [8.213, 5.778, 8.723], [9.782, 9.478, 5.101], [7.163, 9.142, 7.906], [5.586, 4.587, 4.32], [5.46, 0.478, 9.839]], "O": [[9.419, 1.79, 9.182], [5.937, 6.693, 4.421], [7.541, 4.875, 1.007], [6.75, 10.425, 6.535], [1.834, 3.228, 2.232], [4.616, 3.504, 5.758], [10.293, 4.917, 1.914], [6.423, 6.729, 9.661], [3.15, 7.567, 9.088], [2.217, 2.383, 5.026], [10.254, 7.665, 1.297], [3.538, 5.175, 4.033], [4.552, 7.427, 1.074], [8.785, 8.017, 9.351], [0.274, 7.42, 7.485], [8.613, 5.787, 4.293], [7.577, 7.917, 1.732], [4.455, 4.897, 7.959], [4.474, 0.675, 4.982], [1.986, 6.118, 2.093], [7.324, 2.421, 6.413], [6.688, 1.844, 10.559], [5.292, 9.433, 8.65], [4.851, 8.431, 6.186], [8.842, 0.564, 4.971], [8.893, 2.473, 1.052], [2.298, 10.091, 7.747], [9.494, 9.496, 3.044], [3.444, 0.233, 10.532], [2.955, 0.53, 2.658], [1.007, 4.957, 4.585], [10.307, 2.726, 3.89], [9.317, 9.59, 7.166], [5.895, 9.363, 3.354], [0.434, 7.887, 4.172], [2.676, 6.43, 6.252], [0.701, 0.071, 4.565], [5.45, 5.028, 2.218], [1.828, 4.372, 7.785], [5.918, 9.995, 0.719], [8.293, 8.168, 4.904], [4.038, 2.78, 0.718], [3.581, 5.257, 0.113], [3.363, 8.261, 3.74], [7.07, 4.22, 8.797], [2.295, 8.609, 0.865], [9.655, 4.928, 9.985], [8.645, 10.3, 0.737], [4.84, 1.91, 8.34], [1.576, 2.596, 9.99], [6.788, 4.962, 6.017], [7.231, 0.798, 2.588], [0.182, 9.4, 9.752], [7.107, 3.262, 3.855], [10.416, 2.318, 6.567], [4.542, 2.873, 3.211], [0.588, 0.539, 1.451], [7.524, 0.046, 9.09], [7.291, 7.168, 7.214], [1.315, 6.308, 10.161], [9.348, 4.907, 7.331]], "Sc": [[2.221, 9.528, 9.554], [9.095, 7.361, 3.129], [2.737, 4.241, 5.844]], "Y": [[3.45, 3.57, 9.399], [6.609, 1.013, 4.669], [6.411, 2.922, 1.721], [8.817, 3.91, 5.396], [8.684, 1.051, 7.298], [4.176, 9.471, 1.825], [1.151, 9.478, 2.641], [10.65, 3.415, 8.581], [9.437, 1.021, 2.658], [4.968, 6.967, 7.906], [4.18, 10.41, 6.861]]}}, "structure_relaxed_by_dft": {"cubic_cell_side_angstrom": 10.693, "positions_angstrom": {"Al": [[0.572, 4.032, 3.165], [0.521, 6.21, 1.019], [5.072, 8.239, 4.454], [0.578, 1.749, 5.131], [10.157, 8.631, 8.372], [2.987, 6.988, 0.254], [7.173, 9.761, 1.978], [3.49, 1.668, 3.972], [7.463, 6.648, 5.446], [9.499, 8.842, 0.173], [9.109, 4.197, 0.789], [8.349, 1.167, 10.427]], "Hf": [[6.324, 6.536, 0.949], [5.924, 3.509, 7.377], [1.767, 6.394, 8.112], [3.512, 4.469, 1.975], [2.213, 1.626, 0.955], [2.111, 6.723, 4.291], [8.221, 5.779, 8.746], [9.791, 9.486, 5.105], [7.179, 9.147, 7.908], [5.591, 4.595, 4.315], [5.466, 0.458, 9.843]], "O": [[9.416, 1.804, 9.198], [5.948, 6.704, 4.423], [7.561, 4.904, 0.998], [6.762, 10.44, 6.537], [1.843, 3.239, 2.24], [4.617, 3.513, 5.758], [10.319, 4.912, 1.908], [6.432, 6.723, 9.671], [3.155, 7.582, 9.102], [2.217, 2.387, 5.017], [10.264, 7.672, 1.306], [3.542, 5.189, 4.039], [4.553, 7.43, 1.071], [8.787, 8.012, 9.369], [0.271, 7.413, 7.508], [8.618, 5.792, 4.297], [7.59, 7.932, 1.719], [4.453, 4.905, 7.958], [4.482, 0.679, 4.987], [1.992, 6.131, 2.097], [7.335, 2.427, 6.421], [6.682, 1.831, 10.574], [5.305, 9.427, 8.654], [4.867, 8.442, 6.19], [8.859, 0.569, 4.977], [8.882, 2.483, 1.058], [2.318, 10.122, 7.778], [9.479, 9.504, 3.053], [3.453, 0.236, 10.555], [2.969, 0.537, 2.665], [1.013, 4.961, 4.581], [10.323, 2.725, 3.889], [9.321, 9.585, 7.175], [5.906, 9.366, 3.352], [0.431, 7.902, 4.176], [2.669, 6.444, 6.255], [0.695, 0.069, 4.568], [5.457, 5.041, 2.217], [1.833, 4.382, 7.792], [5.926, 9.998, 0.718], [8.305, 8.165, 4.916], [4.034, 2.793, 0.725], [3.581, 5.267, 0.105], [3.372, 8.263, 3.746], [7.06, 4.227, 8.809], [2.298, 8.618, 0.862], [9.667, 4.928, 9.993], [8.651, 10.313, 0.737], [4.853, 1.901, 8.34], [1.58, 2.598, 10.006], [6.786, 4.967, 6.017], [7.23, 0.8, 2.585], [0.168, 9.393, 9.77], [7.115, 3.267, 3.86], [10.435, 2.316, 6.572], [4.542, 2.892, 3.211], [0.598, 0.548, 1.46], [7.533, 0.044, 9.098], [7.311, 7.167, 7.223], [1.317, 6.316, 10.174], [9.336, 4.898, 7.339]], "Sc": [[2.209, 9.552, 9.584], [9.1, 7.371, 3.134], [2.738, 4.247, 5.847]], "Y": [[3.458, 3.564, 9.406], [6.622, 1.017, 4.679], [6.425, 2.923, 1.723], [8.826, 3.909, 5.397], [8.695, 1.049, 7.305], [4.182, 9.479, 1.83], [1.159, 9.496, 2.647], [10.668, 3.408, 8.584], [9.442, 1.023, 2.657], [4.977, 6.979, 7.915], [4.198, 10.429, 6.867]]}}, "run_times": ["melt and quench on the learned potential PET-MAD-S 1.6 (with VASP's single points, to correct its pressure), 6 runs (98 to 103 atoms): 7,911 to 9,289 s each on 4 vCPUs (AMD EPYC).", "r²SCAN+rVV10 relaxation in VASP, 6 runs (98 to 103 atoms): 396 to 869 s each on 16 vCPUs (AMD EPYC, Intel Xeon).", "r²SCAN response to a field in VASP, 4 runs (98 to 103 atoms): 1,201 to 2,262 s each on 16 vCPUs (AMD EPYC, Intel Xeon).", "r²SCAN+rVV10 force constants in VASP, 4 runs (98 to 103 atoms): 828 to 1,056 s each on 16 vCPUs (AMD EPYC).", "r²SCAN+rVV10 elastic constants in VASP, 6 runs (98 to 103 atoms): 950 to 3,260 s each on 16 vCPUs (AMD EPYC, Intel Xeon).", "HSE06 levels in VASP, 4 runs (98 to 103 atoms): 268 to 323 s each on 16 vCPUs (AMD EPYC).", "r²SCAN optical spectrum in VASP, 4 runs (98 to 103 atoms): 774 to 1,073 s each on 16 vCPUs (AMD EPYC)."]}